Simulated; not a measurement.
{"property": "migration barrier of a dopant or an impurity", "host": "Si3N4", "host_structure": "β-phase", "guest": "Cr", "defect": "interstitial Cr", "charge": 1, "unpaired_electrons": 5, "choice_of_charge": "A rough first look in r²SCAN tried the charges +3, +2, +1 and 0. This one was taken as the lowest of those over part of the gap. It needn't be the stable one at a given Fermi level.", "definition": "The highest point of the lowest path that was found on which the guest can travel without end in at least one direction, counted from the defect's lowest form (a form is a relaxed local minimum), at a fixed charge and spin. As for diffusion in equilibrium, the path needn't pass through that form, though a guest that starts there has to get out of it first. The guest may take a host atom's site while that atom stays beside it (within 3.3 Å for the lowest form, unless the path has a lower one, and about 4.3 Å on the way, or 0.3 Å more in the larger cell). It leaves out the energy to form the defect, and any trapping at others.", "method": "Plane-wave PAW DFT in our DFT code, on the host's r²SCAN lattice, with the supercell fixed and all atoms free. Forms were relaxed from many starts and joined by climbing-image elastic bands, in r²SCAN at 420 eV, in 126 sites with one mean-value k-point. The search then went on from its low forms and hops in 280 sites with the Γ point. In all it took 60 relaxations and 24 bands in r²SCAN. r²SCAN's barrier is from single points on the deciding structures, at 520 eV with one mean-value k-point. HSE06's adds to each of those the change from r²SCAN to HSE06 in the 126-site cell, where both relaxed the forms and the bands. HSE06 had no search of its own. The number of unpaired electrons was held, and a path on which it changes could be lower. A charged cell has a uniform background, and no correction, which would nearly cancel in a barrier. There is no zero-point, thermal, spin–orbit or added dispersion term.", "known_errors": "Against measured barriers of interstitials, r²SCAN missed 13 in covalent semiconductors, mostly silicon, by 0.11 eV on average (at worst 0.75 too low); 5 of H, Li and He in TiO₂, SnO₂ and In₂O₃ by 0.42 eV on average (at worst 1.15 too low); and 10 loosely measured ones, most in nitrides, by 0.43 eV on average (at worst 1.15 too low). HSE06 did about as well. None was of a halogen or in HfO₂, ZrO₂ or Al₂O₃, and a measured barrier can include trapping or be along a harder direction. The search can miss a lower form or path. A second one, with other random starts and twice the effort, moved 3 of 97 barriers by over 0.1 eV. VASP, on the same structures, came within 0.02 eV of 18 r²SCAN barriers of closed-shell defects in hosts with a gap, on average, and 0.11 at worst.", "migration_barrier_eV": {"r2SCAN": 0.13, "HSE06": 0.11}, "r2SCAN_barrier_is_for_travel": "along [0 0 1]", "directions": {"about": "These are r²SCAN's as relaxed, and those by extent count from form A. Directions and planes are in the conventional cell, and stand for their equivalents, which together may span more dimensions than one path does. All but the lowest had a lighter search, and so are upper bounds.", "r2SCAN_barriers_by_extent_of_travel_eV": {"along [0 0 1]": 0.14}}, "path": {"about": "Structures and energies here are r²SCAN's as relaxed, before the final single points, and energies count from form A. A letter stands for all of a form's copies by symmetry, and a hop may be taken either way. Up to five of the lowest forms are listed, with those on the path. Other atoms than those named may lie well off their sites.", "forms": {"A": {"r2SCAN_energy_eV": 0.0, "is": "Cr between the sites. Nearest to the guest are 3 N at 2.34 Å, 3 Si at 2.74 Å and at least 6 N at 2.81 Å."}, "B": {"r2SCAN_energy_eV": 4.62, "is": "Cr between the sites. Nearest to the guest are 1 N at 1.96 Å, 4 N at 2.16 to 2.23 Å and 5 Si at 2.28 to 2.42 Å."}, "C": {"r2SCAN_energy_eV": 5.85, "is": "Cr between the sites. Nearest to the guest are 2 N at 1.87 Å."}}, "hops": [{"hop": 1, "between": ["A", "A"], "largest_moves": "Cr by 1.4 Å", "r2SCAN_energies_along_it_eV": [0.0, 0.07, 0.14, 0.07, 0.0], "is_the_highest": true}], "a_sequence_of_hops_that_repeats": [1], "at_the_highest_saddle": "Nearest to the guest are 6 N at 2.48 Å and at least 6 Si at 2.83 Å."}, "r2SCAN_as_relaxed_by_sites_in_the_supercell_eV": {"126": 0.14, "280": 0.14, "126, for the larger cell's form and saddle": 0.14}, "structures": {"about": "The cells are the host's r²SCAN ones. The atoms are those within 4.5 Å of the guest, in Å from it, as r²SCAN relaxed them. The saddle needn't lie beside the lowest form.", "space_group": "P6_3/m (176)", "conventional_cell_ang": [[7.605, 0.0, 0.0], [-3.803, 6.587, 0.0], [0.0, 0.0, 2.906]], "supercell_ang": [[0.0, 0.0, 14.528], [15.211, 0.0, 0.0], [-7.606, 13.173, 0.0]], "lowest_form": ["Cr 0.00 0.00 0.00", "N -1.00 2.12 0.00", "N 2.33 -0.20 0.00", "N -1.34 -1.92 0.00", "Si 2.25 1.57 0.00", "Si -2.48 1.16 0.00", "Si 0.23 -2.73 0.00", "N 1.38 1.98 -1.45", "N 1.38 1.97 1.45", "N -2.40 0.20 -1.45", "N 1.02 -2.18 -1.45", "N -2.40 0.20 1.45", "N 1.02 -2.18 1.45", "Si -0.21 2.69 -1.47", "Si 2.44 -1.16 -1.47", "Si -2.23 -1.53 -1.47", "Si -0.21 2.69 1.47", "Si 2.44 -1.16 1.47", "Si -2.23 -1.53 1.47", "N -1.02 2.17 -2.91", "N 2.39 -0.21 -2.91", "N -1.37 -1.97 -2.91", "N -1.02 2.17 2.91", "N 2.39 -0.21 2.91", "N -1.37 -1.97 2.91", "Si 2.22 1.52 -2.92", "Si -2.43 1.16 -2.92", "Si 0.21 -2.68 -2.92", "Si 2.22 1.52 2.92", "Si -2.43 1.16 2.92", "Si 0.21 -2.68 2.92", "N 3.83 2.21 0.00", "N -3.82 2.21 0.00", "N 0.00 -4.42 0.00"], "highest_saddle": ["Cr 0.00 0.00 0.00", "N 1.35 1.95 0.72", "N -2.36 0.20 0.72", "N -1.01 2.15 -0.72", "N 2.36 -0.20 -0.72", "N 1.01 -2.15 0.72", "N -1.35 -1.95 -0.72", "Si -0.22 2.72 0.74", "Si 2.24 1.55 -0.74", "Si -2.47 1.17 -0.74", "Si 2.47 -1.17 0.74", "Si -2.24 -1.55 0.74", "Si 0.22 -2.72 -0.74", "N -1.02 2.18 2.18", "N 2.40 -0.21 2.18", "N 1.38 1.97 -2.18", "N -1.38 -1.97 2.18", "N -2.40 0.21 -2.18", "N 1.02 -2.18 -2.18", "Si 2.22 1.52 2.19", "Si -2.43 1.16 2.19", "Si -0.21 2.68 -2.19", "Si 0.21 -2.68 2.19", "Si -2.22 -1.52 -2.19", "Si 2.43 -1.16 -2.19", "N 1.37 1.96 3.63", "N -2.39 0.21 3.63", "N 1.02 -2.17 3.63", "N -1.02 2.17 -3.63", "N 2.39 -0.21 -3.63", "N -1.37 -1.97 -3.63", "N 0.00 4.41 0.72", "N -3.82 2.21 -0.72", "N 3.82 2.21 -0.72", "N -3.82 -2.21 0.72", "N 3.82 -2.21 0.72", "N 0.00 -4.41 -0.72"]}, "warnings_in_any_run_including_those_set_aside": {"cutoff_below_recommended": "The cutoff of 420 eV is below the recommended 500 eV.", "unstable_start": "The SCF energy dropped by 0.824 eV from the starting state, which is more than expected.", "changed_orbitals": "An atom's p, d or f electrons moved to other orbitals or atoms between two SCF runs.", "neb_electronic_states": "The barrier may be based on energies from two different electronic states."}, "run_times": ["a first look at one charge, with several r²SCAN relaxations side by side, in our DFT code (127 atoms): 730 s on 16 vCPUs (AMD EPYC).", "a stretch of the search, which is many r²SCAN relaxations and elastic bands, in our DFT code, 3 runs (127 to 281 atoms): 291 to 5,106 s each on 16 vCPUs (AMD EPYC).", "r²SCAN single point, in our DFT code, 2 runs (127 atoms): 38 to 52 s each on 16 vCPUs (AMD EPYC).", "r²SCAN single point, at the higher cutoff and on the finer mesh, in our DFT code, 2 runs (281 atoms): 103 to 147 s each on 16 vCPUs (AMD EPYC).", "relaxations in r²SCAN and then in HSE06, in our DFT code (127 atoms): 190 s on 16 vCPUs (AMD EPYC).", "elastic bands in r²SCAN and then in HSE06, with their ends' relaxations, in our DFT code (127 atoms): 658 s on 16 vCPUs (AMD EPYC).", "HSE06 single point, in our DFT code (127 atoms): 135 s on 16 vCPUs (AMD EPYC)."]}